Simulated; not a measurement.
{"material": "amorphous SrO on 4H-SiC", "family": "amorphous insulators on GaN and silicon carbide", "design": {"channel": "4H-SiC", "host": "Sr", "guest": null, "share": 0.1, "nitrogen": 0}, "what": "one cell of amorphous SrO", "formula": "Sr50O50", "method": "Quenched from the melt with the learned potential PET-MAD, which also gave the vibrations, and relaxed with its cell in r²SCAN (our DFT code). The gap with vibrations is from one snapshot, so its difference from the gap at rest is noisy. A gap is at Γ. It passes over one filled level for every 20 anions, and up to as many empty ones that are spread over fewer than ten atoms. Our DFT code is version 0.2.0, and VASP is version 6.6.1, in our patched build r10. PET-MAD gives forces in two ways, as the gradient of its energy and by a quicker direct prediction, which needn't agree with it. This cell was quenched with the gradient, and the glasses in the method's own check against measurements with the direct forces. The optical permittivity is from r²SCAN in VASP.", "check_against_measurements": {"summary": "Barriers for holes were compared with 18 photoemission values from three groups, mostly of simple oxides on GaN. A change of insulator within one group's values was 0.63 eV off, against 1.03 eV for predicting no change, but among the metal oxides alone it was hardly better than predicting no change. Barriers for electrons failed the same check (1.6 eV off, no better than no change), and oxynitrides, the interface's own dipole and the other properties are unchecked.", "properties": {"barrier for holes": {"bar": "missed, with an error in a change of 0.63 eV, where 0.5 was allowed and predicting no change gives 1.03", "least_change_taken_as_resolved": "0.65 eV"}}, "failed": {"barrier for electrons": "an error in a change of 1.63 eV, against a bar of 0.50 and 1.60 for predicting no change"}}, "known_limit": "Against 12 measured cases on GaN and SiC, ten of this method's conduction edges were within about 0.8 eV, as often high as low. MgO's was about 3 eV too low, and that of an oxide of Al and Ti 1.5 eV too high. So a change in the barrier for electrons between insulators was no better than predicting none.", "caveats": ["By our own rule, a cell is partly crystallised if its cations' strongest Bragg peak is over half a perfect crystal's. Glassy ones have 0.15 to 0.4 of it, and some lie between.", "The hybrid's gaps of these glasses can miss those of real films by about 2 eV either way. Silica's is 9.9 eV against a measured 8.9 (Afanas'ev and Stesmans, 2000), and MgO's barriers on GaN are 2.3 eV for holes and 0.1 for electrons, against a measured 1.2 and 2.8 (Supardan and colleagues, 2019)."], "quench_ps": 13.8, "partly_crystallised": false, "density_g_cm3": 4.205, "optical_permittivity_zz": 3.349, "gap_ev": {"r2scan": 1.991, "hse06": 2.917, "dielectric_dependent_pbe0": 4.014, "dielectric_dependent_pbe0_with_vibrations": 3.949}, "cations": {"Sr": {"anions_around": 4.98, "median_bond_angstrom": 2.491}}, "largest_force_left_ev_angstrom": 0.015, "structure_from_learned_potential": {"lattice_angstrom": [[12.679, 0.0, 0.0], [0.0, 12.679, 0.0], [0.0, 0.0, 12.679]], "sites_fractional": [["Sr", 0.4767, 0.2947, 0.2217], ["O", 0.9001, 0.2528, 0.2799], ["O", 0.4643, 0.0442, 0.856], ["Sr", 0.9751, 0.4211, 0.3493], ["Sr", 0.7865, 0.9008, 0.5007], ["Sr", 0.1799, 0.491, 0.0676], ["Sr", 0.0555, 0.8846, 0.3025], ["Sr", 0.2851, 0.2286, 0.0174], ["O", 0.433, 0.1304, 0.1108], ["O", 0.3298, 0.3779, 0.138], ["O", 0.8189, 0.6296, 0.9253], ["Sr", 0.748, 0.8159, 0.2006], ["O", 0.9481, 0.1359, 0.9469], ["Sr", 0.5969, 0.0048, 0.7299], ["O", 0.8513, 0.3849, 0.0392], ["Sr", 0.2807, 0.4223, 0.8091], ["Sr", 0.0055, 0.2795, 0.0916], ["O", 0.4949, 0.5488, 0.6888], ["Sr", 0.6296, 0.0957, 0.4952], ["Sr", 0.3182, 0.7625, 0.3125], ["O", 0.9866, 0.6002, 0.7454], ["O", 0.4291, 0.9178, 0.2994], ["Sr", 0.8063, 0.2771, 0.8814], ["O", 0.0264, 0.1192, 0.6585], ["Sr", 0.856, 0.0683, 0.2578], ["Sr", 0.574, 0.0407, 0.2128], ["Sr", 0.164, 0.6722, 0.8105], ["O", 0.7114, 0.1085, 0.8517], ["Sr", 0.5583, 0.5489, 0.3352], ["Sr", 0.9718, 0.4967, 0.9114], ["Sr", 0.9181, 0.7688, 0.7156], ["O", 0.2672, 0.0376, 0.6284], ["Sr", 0.7474, 0.3141, 0.1847], ["Sr", 0.6944, 0.5088, 0.0059], ["Sr", 0.0877, 0.0157, 0.0283], ["Sr", 0.3506, 0.9711, 0.4803], ["O", 0.9957, 0.0469, 0.3936], ["Sr", 0.4385, 0.6627, 0.8391], ["O", 0.1909, 0.8845, 0.1667], ["O", 0.6459, 0.8957, 0.0622], ["Sr", 0.5392, 0.3655, 0.7371], ["O", 0.5805, 0.9111, 0.5451], ["Sr", 0.846, 0.6565, 0.4661], ["O", 0.0804, 0.648, 0.9915], ["O", 0.1983, 0.8473, 0.4347], ["Sr", 0.2665, 0.4567, 0.2932], ["Sr", 0.3693, 0.5251, 0.5565], ["Sr", 0.4678, 0.8979, 0.9613], ["O", 0.7024, 0.687, 0.3392], ["O", 0.5518, 0.1794, 0.3509], ["Sr", 0.0523, 0.4589, 0.6256], ["Sr", 0.2371, 0.7369, 0.056], ["Sr", 0.1178, 0.7054, 0.5454], ["O", 0.3076, 0.6144, 0.1919], ["O", 0.2155, 0.5683, 0.6585], ["Sr", 0.3688, 0.1602, 0.7469], ["Sr", 0.7942, 0.5317, 0.744], ["O", 0.0538, 0.3124, 0.4806], ["O", 0.791, 0.0557, 0.5952], ["O", 0.5542, 0.8182, 0.7928], ["Sr", 0.4362, 0.5247, 0.071], ["O", 0.7175, 0.9535, 0.3293], ["Sr", 0.7874, 0.0197, 0.0021], ["Sr", 0.5661, 0.8222, 0.3832], ["O", 0.3085, 0.8062, 0.8987], ["O", 0.9508, 0.8101, 0.508], ["Sr", 0.0826, 0.9586, 0.5605], ["O", 0.9132, 0.9023, 0.148], ["Sr", 0.5523, 0.1739, 0.9588], ["Sr", 0.4204, 0.2517, 0.4774], ["O", 0.7586, 0.688, 0.629], ["Sr", 0.1037, 0.1997, 0.319], ["O", 0.0996, 0.3962, 0.2213], ["Sr", 0.2385, 0.9439, 0.789], ["O", 0.7064, 0.1484, 0.1189], ["O", 0.8604, 0.879, 0.8666], ["O", 0.5238, 0.1788, 0.6273], ["Sr", 0.8765, 0.0437, 0.7668], ["O", 0.2741, 0.139, 0.3988], ["O", 0.9294, 0.3672, 0.7612], ["Sr", 0.0664, 0.2185, 0.8229], ["O", 0.5951, 0.4406, 0.1735], ["O", 0.1045, 0.8277, 0.7062], ["O", 0.1988, 0.0985, 0.8919], ["O", 0.682, 0.4108, 0.8425], ["Sr", 0.5736, 0.7251, 0.6262], ["O", 0.5583, 0.6444, 0.9818], ["O", 0.131, 0.3626, 0.9375], ["Sr", 0.9171, 0.1828, 0.5223], ["O", 0.419, 0.3004, 0.8746], ["O", 0.4249, 0.4186, 0.3906], ["Sr", 0.9362, 0.7622, 0.9985], ["O", 0.3047, 0.5625, 0.9324], ["O", 0.1432, 0.1429, 0.1435], ["O", 0.309, 0.3248, 0.6382], ["Sr", 0.3, 0.0404, 0.2208], ["O", 0.4499, 0.6778, 0.439], ["Sr", 0.6877, 0.7709, 0.9113], ["Sr", 0.1844, 0.2013, 0.5661], ["O", 0.0057, 0.563, 0.471]]}, "structure_after_r2scan": {"lattice_angstrom": [[12.951, -0.189, 0.031], [-0.189, 12.628, -0.072], [0.031, -0.072, 12.514]], "sites_fractional": [["Sr", 0.4782, 0.2959, 0.218], ["O", 0.9001, 0.2504, 0.2794], ["O", 0.4603, 0.0438, 0.8505], ["Sr", 0.9799, 0.4181, 0.3498], ["Sr", 0.7845, 0.8994, 0.4984], ["Sr", 0.183, 0.492, 0.068], ["Sr", 0.0562, 0.8815, 0.2995], ["Sr", 0.2848, 0.2277, 0.0159], ["O", 0.4322, 0.1295, 0.1076], ["O", 0.3324, 0.3777, 0.1371], ["O", 0.8212, 0.6307, 0.931], ["Sr", 0.7442, 0.8146, 0.1994], ["O", 0.9437, 0.1383, 0.9504], ["Sr", 0.5941, 0.0052, 0.7261], ["O", 0.8522, 0.3869, 0.0453], ["Sr", 0.2829, 0.4218, 0.8085], ["Sr", 0.0034, 0.2799, 0.093], ["O", 0.4902, 0.5496, 0.6891], ["Sr", 0.6345, 0.0983, 0.4916], ["Sr", 0.3197, 0.755, 0.3218], ["O", 0.9886, 0.5998, 0.7501], ["O", 0.4228, 0.9183, 0.2984], ["Sr", 0.8017, 0.2751, 0.8879], ["O", 0.0268, 0.1193, 0.6566], ["Sr", 0.8634, 0.0629, 0.2608], ["Sr", 0.5745, 0.0444, 0.208], ["Sr", 0.1653, 0.6694, 0.8117], ["O", 0.7112, 0.1026, 0.8482], ["Sr", 0.5593, 0.5505, 0.3385], ["Sr", 0.9717, 0.497, 0.9181], ["Sr", 0.9207, 0.7672, 0.7199], ["O", 0.2629, 0.0399, 0.6268], ["Sr", 0.7455, 0.3122, 0.1899], ["Sr", 0.6939, 0.5086, 0.0096], ["Sr", 0.0824, 0.016, 0.0254], ["Sr", 0.3401, 0.9741, 0.4749], ["O", 0.0014, 0.0456, 0.3904], ["Sr", 0.4394, 0.6647, 0.8396], ["O", 0.1802, 0.8904, 0.1569], ["O", 0.6451, 0.8966, 0.0634], ["Sr", 0.5373, 0.3697, 0.7368], ["O", 0.5916, 0.9084, 0.5447], ["Sr", 0.8418, 0.6555, 0.471], ["O", 0.0826, 0.6485, 0.9955], ["O", 0.1935, 0.843, 0.4338], ["Sr", 0.2705, 0.4515, 0.294], ["Sr", 0.366, 0.5209, 0.5569], ["Sr", 0.472, 0.8995, 0.9583], ["O", 0.6996, 0.695, 0.3491], ["O", 0.5617, 0.1868, 0.3469], ["Sr", 0.0459, 0.4563, 0.6306], ["Sr", 0.2389, 0.74, 0.0575], ["Sr", 0.1109, 0.7016, 0.5483], ["O", 0.3047, 0.6139, 0.1931], ["O", 0.2111, 0.5641, 0.6551], ["Sr", 0.3712, 0.1617, 0.7428], ["Sr", 0.7987, 0.5284, 0.7506], ["O", 0.0616, 0.3128, 0.4801], ["O", 0.7924, 0.0598, 0.5882], ["O", 0.5573, 0.8187, 0.7932], ["Sr", 0.4357, 0.5274, 0.0713], ["O", 0.7155, 0.9589, 0.3261], ["Sr", 0.783, 0.022, 0.0017], ["Sr", 0.5624, 0.8277, 0.3798], ["O", 0.3132, 0.8061, 0.898], ["O", 0.9473, 0.8097, 0.5174], ["Sr", 0.0815, 0.9565, 0.5651], ["O", 0.9103, 0.8986, 0.1527], ["Sr", 0.5507, 0.1773, 0.9547], ["Sr", 0.4266, 0.2508, 0.4753], ["O", 0.7586, 0.6808, 0.6383], ["Sr", 0.1103, 0.2, 0.3165], ["O", 0.1042, 0.3943, 0.222], ["Sr", 0.2429, 0.9442, 0.7914], ["O", 0.692, 0.1589, 0.1019], ["O", 0.8623, 0.8811, 0.869], ["O", 0.5256, 0.1791, 0.6249], ["Sr", 0.8718, 0.0452, 0.7636], ["O", 0.2766, 0.1408, 0.3948], ["O", 0.925, 0.3648, 0.7666], ["Sr", 0.0627, 0.2179, 0.8242], ["O", 0.5974, 0.4434, 0.1757], ["O", 0.1076, 0.8249, 0.7103], ["O", 0.1938, 0.0994, 0.8899], ["O", 0.6809, 0.407, 0.8448], ["Sr", 0.5782, 0.7216, 0.6245], ["O", 0.5615, 0.6412, 0.9801], ["O", 0.1313, 0.3658, 0.9331], ["Sr", 0.9238, 0.1803, 0.518], ["O", 0.4179, 0.3026, 0.8744], ["O", 0.4276, 0.418, 0.3891], ["Sr", 0.9411, 0.7645, 0.0001], ["O", 0.306, 0.5641, 0.9333], ["O", 0.143, 0.1456, 0.1395], ["O", 0.3195, 0.3252, 0.6343], ["Sr", 0.2985, 0.0379, 0.2133], ["O", 0.4502, 0.6781, 0.439], ["Sr", 0.69, 0.7697, 0.9094], ["Sr", 0.1874, 0.2037, 0.5657], ["O", 0.9928, 0.5589, 0.4776]]}, "run_times": ["r²SCAN and HSE06 on the channel's crystal in our DFT code (8 atoms): 8 s on 16 vCPUs (Intel Xeon).", "melt and quench of the insulator on the channel with PET-MAD, 10 runs (274 atoms): 671 to 1,560 s each on 16 vCPUs (AMD EPYC, Intel Xeon).", "r²SCAN relaxation of the stack in our DFT code, 10 runs (370 atoms): 240 to 787 s each on 16 vCPUs (AMD EPYC, Intel Xeon).", "melt, quench and vibrations of the glass with PET-MAD, on its energy's gradient, 6 runs (100 atoms): 2,763 to 3,463 s each on 4 vCPUs (AMD EPYC).", "r²SCAN relaxation of the glass in our DFT code, 6 runs (100 atoms): 162 to 831 s each on 16 vCPUs (AMD EPYC, Intel Xeon).", "levels of the glass in our DFT code, once with HSE06 and twice with dielectric-dependent PBE0, 6 runs (100 atoms): 266 to 469 s each on 16 vCPUs (AMD EPYC, Intel Xeon)."]}